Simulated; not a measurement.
{"formula": "Sr(BH4)2", "space_group": "Pbcn", "property": "electric field gradients and quadrupole couplings", "method": {"name": "r²SCAN", "program": "dft", "known_error": "In our tests on 74 crystals, 83 quadrupole couplings of various elements lay typically 10% from the measured ones, and within 25% four times in five, though small ones can be far off."}, "notes": ["The gradients are for atoms at rest. Vzz is the tensor's principal value of largest size. A coupling is the size of eQVzz/h, for the isotope's tabulated quadrupole moment Q (Stone, IAEA, INDC(NDS)-0833, 2021). A site's number counts its element's sites in the structure's order.", "Our tests had no ²H.", "The remaining notes are on the crystal's structure and ground state.", "The gap in r²SCAN is typically 20 to 30% too narrow, by our tests."], "values": {"sites": {"Sr": {"Vzz_1e21_V_per_m2": 2.08, "asymmetry": 0.54, "isotope": "87Sr", "quadrupole_coupling_size_MHz": 15.4, "highest_NQR_line_MHz": 2.5}, "B": {"Vzz_1e21_V_per_m2": 0.21, "asymmetry": 0.75, "Vzz_axis": "towards a neighbouring H", "isotope": "11B", "quadrupole_coupling_size_MHz": 0.206, "highest_NQR_line_MHz": 0.112}, "H1": {"Vzz_1e21_V_per_m2": 1.77, "asymmetry": 0.16, "isotope": "2H", "quadrupole_coupling_size_MHz": 0.122, "highest_NQR_line_MHz": 0.097}, "H2": {"Vzz_1e21_V_per_m2": 1.75, "asymmetry": 0.16, "isotope": "2H", "quadrupole_coupling_size_MHz": 0.121, "highest_NQR_line_MHz": 0.096}, "H3": {"Vzz_1e21_V_per_m2": 1.79, "asymmetry": 0.11, "isotope": "2H", "quadrupole_coupling_size_MHz": 0.124, "highest_NQR_line_MHz": 0.096}, "H4": {"Vzz_1e21_V_per_m2": 1.79, "asymmetry": 0.14, "isotope": "2H", "quadrupole_coupling_size_MHz": 0.124, "highest_NQR_line_MHz": 0.097}}}, "structure": {"cell": {"a": 6.759, "b": 8.523, "c": 7.744}, "sites": [["Sr", "4c", 0, 0.1335, 0.25], ["B", "8d", 0.2105, 0.1529, 0.5765], ["H", "8d", 0.0358, 0.1166, 0.5823], ["H", "8d", 0.2068, 0.3934, 0.2072], ["H", "8d", 0.2079, 0.4044, 0.9513], ["H", "8d", 0.2095, 0.2956, 0.5654]], "relaxed_in": "r²SCAN", "starting_structure": "a calculated one from the Materials Cloud three-dimensional crystals database, as copied in the data set Massive Atomic Diversity"}, "ground_state": {"method": "r²SCAN", "program": "dft", "energy_above_hull_meV_per_atom": 0, "magnetic_order": "none"}, "notes_on_the_results": {"notes": ["By Löwdin's projections, B's p orbital along the axis of Vzz holds 0.91 electrons, and the two across it 0.94 each on average. These counts move charge from anions to cations, so they compare only between sites with like neighbours, and to about 0.03 electron. In our tests an imbalance of under 0.2 electron followed the gradient poorly."]}, "run_times": {"this_property": ["r²SCAN single point with electric field gradients (44 atoms, 96 k-points): 8 s on 16 vCPUs (AMD EPYC).", "r²SCAN single point (44 atoms, 96 k-points): 10 s on 16 vCPUs (AMD EPYC).", "Together these used 4.8 vCPU-minutes."]}}